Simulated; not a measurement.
{"formula": "Ag6AuIn", "space_group": "P-6m2", "property": "relaxed structure and formation energy", "method": {"name": "r²SCAN", "program": "dft", "known_error": "On alloys and other crystals with few anions or none in our tests, it missed measured formation enthalpies by 0.05 eV per atom and volumes by 1.5% on average. Its competing phases and elements may have used any of our builds. Put on one zero, their energies agreed within 0.13 meV per atom in nine of ten, but about one magnetic run in fifty ended in another state."}, "notes": ["A learned potential took the relaxation's first steps, and DFT finished it. No distortion of lower symmetry was looked for, except any that an order of spins or orbitals brings, so the crystal may be unstable against one.", "The values with spin–orbit coupling rest on a further run, with no atom moved. All the others leave it out.", "The hull is built from a list of measured and predicted phases of these elements, in the same method. Most of those were relaxed by a learned potential and then loosely by DFT, which in a few left the potential's cell as it was.", "In our tests the cohesive energies of 22 transition metals missed by 0.4 eV per atom on average, and a compound carries its elements' errors in proportion.", "The states at the Fermi level are averaged over about 0.1 eV.", "A label such as Ag1 counts that element's sites, in the structure's order.", "The formation energy is relative to fcc Ag, fcc Au and tetragonal In.", "Our list of phases has no other structure of this formula, so none was compared."], "structure": {"cell": {"a": 5.864, "c": 4.781}, "sites": [["Ag", "3j", 0.5016, 0.4984, 0], ["Ag", "3k", 0.8326, 0.1674, 0.5], ["Au", "1a", 0, 0, 0], ["In", "1d", "1/3", "2/3", 0.5]], "relaxed_in": "r²SCAN", "before_relaxation": {"source": "a calculated one from the Alexandria database", "space_group": "P-6m2", "cell": {"a": 5.904, "c": 4.87}, "sites": [["Ag", "3j", 0.5011, 0.4989, 0], ["Ag", "3k", 0.833, 0.167, 0.5], ["Au", "1a", 0, 0, 0], ["In", "1d", "1/3", "2/3", 0.5]]}}, "values": {"formation_energy_eV_per_atom": -0.055, "energy_above_hull_meV_per_atom": 20, "cohesive_energy_eV_per_atom": 2.93, "band_gap_eV": 0.0, "states_at_fermi_level_per_eV_per_atom": 0.23, "unenhanced_sommerfeld_coefficient_mJ_per_K2_per_mol_of_atoms": 0.54, "density_g_per_cm3": 11.18, "volume_Å3_per_atom": 17.8, "magnetic_order": "none", "formation_energy_with_spin_orbit_eV_per_atom": -0.053, "band_gap_with_spin_orbit_eV": 0.0, "states_at_fermi_level_with_spin_orbit_per_eV_per_atom": 0.23, "dimensions_of_bonding": 3, "is_polar": false, "nearest_neighbours_Å": {"Ag–Ag": 2.9, "Ag–Au": 2.93, "Ag–In": 2.93}, "neighbours": {"Ag1": "8 Ag (2 at 2.90, 4 at 2.92 and 2 at 2.96 Å), 2 Au at 2.93 Å and 2 In at 2.94 Å [anticuboctahedron]", "Ag2": "8 Ag (6 at 2.92 and 2 at 2.94 Å), 2 In at 2.93 Å and 2 Au at 2.93 Å [anticuboctahedron]", "Au": "12 Ag at 2.93 Å [anticuboctahedron]", "In": "12 Ag (6 at 2.93 and 6 at 2.94 Å) [anticuboctahedron]"}, "lowest_mixture_of_other_formulas": [{"formula": "Ag8Au", "space_group": "I4/mmm", "share_of_atoms": 0.562, "formation_energy_eV_per_atom": -0.03, "structure_is_from": "Alexandria"}, {"formula": "Ag", "share_of_atoms": 0.25}, {"formula": "AuIn2", "space_group": "Fm-3m", "share_of_atoms": 0.188, "formation_energy_eV_per_atom": -0.312, "structure_is_from": "the Materials Project"}], "energy_above_that_mixture_meV_per_atom": 20}, "notes_on_the_results": {"notes": ["The relaxed crystal is itself among the listed phases, one from Alexandria.", "No lower state came from starting with parallel spins."]}, "run_times": {"relaxation_and_ground_state": ["The learned potential PET-MAD, first guess at the structure, which DFT may not use (8 atoms): 16 s on 4 vCPUs (Intel Xeon).", "r²SCAN single point, 5 runs (8 atoms): from 9 s (288 k-points, light settings) to 18 s (810 k-points) on 4 vCPUs (AMD EPYC), summing to 67 s.", "r²SCAN relaxation (8 atoms, 392 k-points, 5 steps): 24 s on 4 vCPUs (AMD EPYC).", "r²SCAN relaxation (8 atoms, 810 k-points, 5 steps): 13 s on 16 vCPUs (AMD EPYC).", "r²SCAN single point with band energies (8 atoms, 392 k-points, bands at 148 k-points): 32 s on 4 vCPUs (AMD EPYC).", "r²SCAN single point with density of states (8 atoms, 150 k-points, 1,200-point k-mesh for the density of states): 20 s on 4 vCPUs (AMD EPYC).", "r²SCAN+SOC single point with density of states (8 atoms, 150 k-points, 1,200-point k-mesh for the density of states): 23 s on 16 vCPUs (Intel Xeon).", "Together these used 20 vCPU-minutes."]}}